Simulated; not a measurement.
{"formula": "Pd2Si", "space_group": "P-62m", "property": "sound speeds, the Debye temperature, and rough estimates of the thermal conductivity", "method": {"name": "Christoffel's equation for sound, starting from the crystal as relaxed in r²SCAN+D4", "program": "dft", "run_in": "r²SCAN+D4", "by_quantity": ["Debye temperature, longitudinal speed of sound, transverse speed of sound: r²SCAN+D4, from the elastic constants"], "in_general": "The elastic constants, from strained cells in the ground state's own method, give the speeds and the Debye temperature. Cahill's model gives the conductivity of a glass, and Slack's formula a rough one for the crystal, with no scattering calculated and the anharmonicity guessed from Poisson's ratio. In our test on 51 measured crystals, with r²SCAN's elastic constants, Slack's was typically off by a factor of 2.6, either way. The ground state's own program gives the stresses. Our own scripts fit the elastic constants to them, and apply the published formulas."}, "values": {"longitudinal_sound_speed_of_a_polycrystal_in_km/s": 5.35, "shear_sound_speed_of_a_polycrystal_in_km/s": 2.43, "Debye_mean_of_the_sound_speeds_in_km/s": 2.66, "highest_sound_speed_in_any_direction_in_km/s": 5.76, "lowest_sound_speed_in_any_direction_in_km/s": 1.79, "acoustic_impedance_of_a_polycrystal_in_MRayl": 51.1, "Debye_temperature_from_the_elastic_constants_in_K": 329, "least_lattice_thermal_conductivity_at_300_K_by_Cahill's_model_in_W/(m_K)": 0.87, "lattice_thermal_conductivity_at_300_K_by_Slack's_formula_in_W/(m_K)": null}, "structure": {"cell": {"a": 6.45, "c": 3.492}, "sites": [["Pd", "3f", 0.394, 0, 0], ["Pd", "3g", 0.7356, 0, 0.5], ["Si", "1a", 0, 0, 0], ["Si", "2d", "1/3", "2/3", 0.5]], "relaxed_in": "r²SCAN+D4", "starting_structure": "a measured one from the Crystallography Open Database"}, "notes_on_the_results": {"notes": ["Sound, from the elastic constants by the DFT code's r²SCAN+D4: in a polycrystal 5.35 km/s lengthwise and 2.43 in shear, from a bulk modulus of 198 GPa, a shear modulus of 56.3 GPa and a density of 9.54 g/cm³. Its acoustic impedance is 51.1 MRayl.", "The three waves' speeds in km/s are 5.26, 3.36 and 2.04 along a; 4.70, 3.36 and 3.36 along c. Over all directions they range from 1.79 to 5.76.", "Debye temperature: 329 K, from a mean speed of 2.66 km/s, which is over the single crystal's directions and weights the slowest waves most.", "Cahill's model gives 0.87 W/(m K) at 300 K for the conductivity that its lattice would have as a glass, which is roughly the least that it could have.", "In r²SCAN+D4 it is a metal, whose electrons carry and scatter heat, so Slack's estimate is left out.", "A scan of these strained cells with the program dftd4 found no sharp step in D4."]}, "run_times": {"this_calculation": ["r²SCAN+D4 relaxation in a fixed cell for the elastic constants, 5 runs (9 atoms, 2,299 k-points): from 30 s (2 steps) to 3.3 min (5 steps) on 16 vCPUs, summing to 9.3 min.", "dftd4, D4 dispersion coefficients under strain (9 atoms): 1 s on 4 vCPUs (AMD EPYC).", "Together these used 2.5 vCPU-hours."]}}